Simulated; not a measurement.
{"formula": "BiPS4", "space_group": "Ibca", "property": "point defect", "of": {"defect": "interstitial H"}, "method": {"name": "r²SCAN+rVV10 supercell at one k-point, searched from several starting structures in PBEsol, corrected for its size, and set against HSE06's band edges", "program": "VASP 6.6.1, with our DFT code for the band edges and the permittivity, and pydefect 0.10.1 for the correction", "known_error": "Hydrogen's levels were 0.07 eV from measured ones on average in eight semiconductors; formation energies were 0.5 eV off for Schottky and Frenkel pairs, nearly all in halides, and a like calculation of neutral oxygen vacancies was 0.8 eV off."}, "notes": ["Charges from +1 to −1 were calculated, in a supercell of 48 atoms whose images lie 10.6 Å apart. There, at one mean-value k-point, away from Γ, VASP relaxed eleven defect structures with PBEsol, and then, with r²SCAN+rVV10, the best at each charge that the defect held. A relaxation stops, often at its first step in the second functional, once it is predicted to gain under 4 meV more in the first or 8 meV in the second, and that gain is counted. One that runs out of steps may have up to 50 meV left. The size correction (after Kumagai and Oba) uses a static permittivity taken as 25 to 96 by axis. In our DFT code's perturbation theory with r²SCAN a polar vibration is too near zero in frequency to fix the permittivity, and that vibration is taken as real and very soft.", "Only its likeliest places were calculated, so a lower one may have been missed. Only the nearest neighbours are listed, so longer bonds may be left out.", "The remaining notes are on the crystal's structure and ground state.", "Without spin–orbit coupling, the gap in r²SCAN+rVV10 of a compound of Pb, Bi or Po can be far wider than the real one, as it is in PbTe and Bi₂Te₃.", "With spin–orbit coupling a gap in r²SCAN+rVV10 is usually too narrow, so it needn't be nearer the real one than the gap without."], "caution": "Some of these results are doubtful; see the notes after them.", "structure": {"cell": {"a": 11.058, "b": 10.6, "c": 19.535}, "sites": [["Bi", "8e", 0, 0.25, 0.1059], ["Bi", "8e", 0, 0.25, 0.3624], ["P", "8c", 0.0366, 0, 0.25], ["P", "8d", 0.25, 0.2814, 0], ["S", "16f", 0.0707, 0.0046, 0.6646], ["S", "16f", 0.0958, 0.1108, 0.4964], ["S", "16f", 0.1409, 0.1584, 0.2578], ["S", "16f", 0.2404, 0.1738, 0.0864]], "relaxed_in": "r²SCAN+rVV10", "starting_structure": "a measured one from the Crystallography Open Database"}, "values": {"host_band_gap_eV": 2.29, "stable_charges": [1, -1], "transition_levels": [{"charges": "+1/-1", "above_valence_band_eV": 2.05, "below_conduction_band_eV": 0.23}], "formation_energy_with_fermi_level_at_valence_band_top_eV": {"+1": -0.65, "-1": 3.46}, "formation_energy_with_fermi_level_in_mid_gap_eV": 0.5, "growth_for_these_energies": {"favours_the_defect": "most", "chemical_potentials_from_elements_at_0_K_eV": {"H": -0.71}, "in_equilibrium_with": ["H₂ gas at 1000 K and 1 bar"]}}, "ground_state": {"method": "r²SCAN+rVV10", "program": "our DFT code", "energy_above_hull_meV_per_atom": 0, "magnetic_order": "none"}, "notes_on_the_results": {"notes": ["Aligned by the mean electrostatic potential, HSE06's valence-band top lies 0.38 eV below r²SCAN+rVV10's, and its conduction-band bottom 0.13 eV above r²SCAN+rVV10's, whose gap is 1.78 eV with the supercell's settings. These values leave out spin–orbit coupling, which narrows the ground state's gap by 0.38 eV. Unless it is said below, a deep level stays put while those edges move, so its depth changes by that edge's shift.", "The level (+1/−1) takes more than one electron at once (negative U), and there the charge 0 lies 0.18 eV higher with its electron self-trapped (and its self-interaction taken out).", "At a charge of +1, it has 1 S at 1.39 Å. At a charge of −1, it has 1 Bi at 1.83 Å, and one Bi atom has moved 0.9 Å towards it.", "These further numbers aren't settled. The distortion that traps the electron costs 0.47 eV, so that its light would peak at 1.76 eV.", "With the Fermi level at the valence-band top, the formation energy is 1.59 eV at a charge of 0. By these runs that charge is never stable.", "H₂ is taken as no richer than at 1000 K and 1 bar, and all else is at 0 K. Steam and hydrogen's other gaseous compounds are counted only as solids at 0 K, so in a crystal that hydrogen reduces easily the true formation energy is higher. With the Fermi level less than 0.65 eV above the valence-band top its energy is below zero, so it would form until it had pushed the Fermi level back.", "The remaining notes are on the crystal's structure and ground state.", "An estimate puts this formula's other structure higher. It rests on a stored DFT result in our DFT code's r²SCAN+D4, shifted by a fit to the scale of our DFT code's r²SCAN+rVV10. Only the shift depends on a structure that a learned potential relaxed.", "The ground state's band edges weren't searched for again with spin–orbit coupling, so its gap with that may be too wide."]}, "run_times": {"this_property": ["Our DFT code, r²SCAN single point (48 atoms, 12 k-points): 49 s on 4 vCPUs (AMD EPYC).", "Our DFT code, r²SCAN single point (48 atoms, 32 k-points): 18 s on 16 vCPUs (AMD EPYC).", "Our DFT code, r²SCAN single point with band energies, 4 runs (48 atoms): from 14 s (12 k-points, bands at 4 k-points) to 41 s (12 k-points, bands at 37 k-points) on 16 vCPUs (AMD EPYC), summing to 89 s.", "Our DFT code, HSE06 single point with band energies (48 atoms, 9 k-points, bands at 2 k-points): 4.8 min on 32 vCPUs (AMD EPYC).", "Our DFT code, r²SCAN DFPT Γ-point phonons, permittivity and Born charges with their ground state (48 atoms, 16 k-points, further k-points of its own for the field's response): 6.0 min on 16 vCPUs (AMD EPYC).", "Our DFT code, r²SCAN DFPT Γ-point phonons with their ground state (48 atoms, 72 k-points): 21 min on 16 vCPUs (AMD EPYC).", "pydefect, finite-size charge corrections, 14 runs: 2 to 3 s each on 4 vCPUs (AMD EPYC), summing to 31 s.", "Its runs, timed or not, include those on the perfect crystal, and any on an element, but not those behind its hull of competing phases."]}}